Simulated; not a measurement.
{"formula": "VRh6Pt5", "space_group": "Cmmm", "property": "optical response and colour of a metal", "method": {"name": "r²SCAN", "program": "dft", "known_error": "In our tests on 21 metals, its reflectance near 633 nm missed the measured one by 4 percentage points in the median, but by 19 to 28 in copper, TiN and AuAl₂, and in an earlier test by 38 in VN."}, "notes": ["The spectrum is that of independent particles, without local fields or spin–orbit coupling. The free electrons' damping isn't calculated, but taken as 0.1 eV. The transitions between bands are smeared by 0.1 eV, and their lifetimes, which would smooth peaks and dips, are left out.", "A reflectance is a flat surface's at normal incidence, and the colour is that of its mirror reflection in daylight. They and ε are means over polarisations. The film is free-standing and has that mean ε, and the sunlight is AM1.5G. The sphere is far smaller than the wavelength, and a value for a range is a mean over photon energy.", "The lowest plasmon is taken as the first energy at which ε₁ rises through zero with an ε₂ under 2, or under 5 if that zero is sharp."], "values": {"unscreened_plasma_energy_of_free_electrons_eV": 5.33, "least_unscreened_plasma_energy_over_polarisations_eV": 4.81, "polarisation_of_plasmon_and_onset": "along a", "lowest_plasmon_eV": null, "interband_onset_eV": null, "reflectance_percent": {"450 nm": 75, "550 nm": 78, "633 nm": 79, "650 nm": 79}, "permittivity_at_633_nm": {"ε1": -31, "ε2": 35}, "interband_ε2": {"0.5 eV": 213, "0.75 eV": 110, "1 eV": 79, "1.25 eV": 70, "1.5 eV": 55, "2 eV": 33, "3 eV": 15, "5 eV": 4.9}, "plasmonic_quality_−ε1/ε2_at_633_nm": 0.88, "colour_CIELAB": {"L*": 91, "a*": 0, "b*": 2, "C*": 2}, "sunlight_absorbed_by_an_opaque_piece_percent": 20, "daylight_through_a_10_nm_film_percent": 11, "width_of_hyperbolic_range_eV": 0.0, "absorption_of_a_small_sphere_in_water_um2_per_um3": {"400 to 700 nm": 7.2, "700 to 1350 nm": 1.8}, "mean_interband_ε2_from_800_to_2500_nm": 93}, "structure": {"cell": {"a": 3.849, "b": 11.552, "c": 7.694}, "sites": [["V", "2a", 0, 0, 0], ["Rh", "4l", 0, 0.5, 0.2402], ["Rh", "8n", 0, 0.1645, 0.2421], ["Pt", "2d", 0, 0, 0.5], ["Pt", "4i", 0, 0.3401, 0], ["Pt", "4j", 0, 0.3352, 0.5]], "relaxed_in": "r²SCAN", "starting_structure": "a calculated one from the Alexandria database"}, "ground_state": {"method": "r²SCAN", "program": "dft", "energy_above_hull_meV_per_atom": 21, "magnetic_order": "none"}, "notes_on_the_results": {"notes": ["The free electrons' plasma energy is 5.33 eV (5.6 along a, 5.6 along b and 4.8 along c). The plasmon is given for light polarised along a, where the crystal conducts best. That polarisation's ε₁ first rises through zero at 8.74 eV, but with an ε₂ of 2.4 that is too damped to count as a plasmon. With such a loss a zero counts only if its width is under a fifth of its energy, and this one's width is 2.95 eV. That polarisation has no plasmon up to 24 eV.", "For light polarised along a, the ε₂ of the transitions between bands is already over 1 at 0.3 eV, the lowest energy that is looked at, so no onset is given.", "The absorption of a small sphere of it in water has no strong, clear peak between 0.5 and 5 eV, but rises to 93 μm² per μm³ by 5 eV. The sphere's plasmon needs ε₁ near −3.5 and a small ε₂."]}, "run_times": {"this_property": ["r²SCAN single point with independent-particle optics (12 atoms, 400 k-points, 219 bands, k·p interpolation between the k-points): 6.8 min on 4 vCPUs (Intel Xeon)."]}}